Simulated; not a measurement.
{"formula": "Ba3Mg4Zn4", "space_group": "I-43m", "property": "electric field gradients and quadrupole couplings", "method": {"name": "r²SCAN", "program": "dft", "known_error": "In our tests on 74 crystals, none a known magnet or with a U, 83 quadrupole couplings lay typically 10% from the measured ones, but small ones can be far off, and in four salts with nearly degenerate d orbitals Fe's Mössbauer splittings were mostly 1.6 to 3 times too large."}, "notes": ["The gradients are for atoms at rest. Vzz is the tensor's principal value of largest size. A coupling is the size of eQVzz/h, for the isotope's tabulated quadrupole moment Q (Stone, IAEA, INDC(NDS)-0833, 2021).", "The gradients are those of the magnetic state, whose order, uneven filling of the orbitals or slight distortion can give a site a gradient or an asymmetry that the structure's symmetry forbids. Where it makes a site's atoms differ, the largest is given. An NQR line leaves out the hyperfine field of that order, which would split it."], "caution": "Some of these results are doubtful; see the notes after them.", "values": {"sites": {"Ba": {"Vzz_1e21_V_per_m2": -5.6, "asymmetry": 0.0, "isotope": "137Ba", "quadrupole_coupling_size_MHz": 32.0, "highest_NQR_line_MHz": 16.0}, "Mg": {"Vzz_1e21_V_per_m2": -0.45, "asymmetry": 0.0, "isotope": "25Mg", "quadrupole_coupling_size_MHz": 2.17, "highest_NQR_line_MHz": 0.652}, "Zn": {"Vzz_1e21_V_per_m2": -3.39, "asymmetry": 0.0, "Vzz_axis": "along ⟨111⟩ (towards a neighbouring Mg)", "isotope": "67Zn", "quadrupole_coupling_size_MHz": 9.99, "highest_NQR_line_MHz": 3.0}}}, "structure": {"cell": {"a": 8.637}, "sites": [["Ba", "6b", 0, 0.5, 0.5], ["Mg", "8c", 0.1301, 0.1301, 0.1301], ["Zn", "8c", 0.3102, 0.3102, 0.3102]], "relaxed_in": "r²SCAN", "starting_structure": "a calculated one from the Alexandria database"}, "ground_state": {"method": "r²SCAN", "program": "dft", "energy_above_hull_meV_per_atom": null, "magnetic_order": "antiferromagnetic", "kind_of_order_is_decided_in_this_method": false}, "notes_on_the_results": {"notes": ["Among the atoms of Zn, Vzz lies along 4 different directions.", "At Ba and Mg, a coarser mesh of k-points may change the gradient by up to a quarter, or by 0.04 × 10²¹ V/m² where it is small.", "The remaining notes are on the crystal's structure and ground state.", "Another structure of this formula, one from Alexandria in space group Immm, lies 11 meV per atom below the crystal.", "The magnetic order is undecided, since the lowest states are too close to rank with confidence. Each spin is spread over several atoms or lies between them. The spin density's absolute value adds up to 1.81 μB per formula unit, and the moments within atomic spheres, without their signs, to 0.41. The state that counts as parallel spins has a net moment of 1.08 μB per formula unit. DFT often gives a metal weak moments that the real one lacks, so this one's may not be real."]}, "run_times": {"this_property": ["r²SCAN single point with electric field gradients, 2 runs (22 atoms, spin-polarised): 2.9 min (128 k-points) and 6.6 min (500 k-points) on 4 vCPUs (Intel Xeon).", "r²SCAN single point with electric field gradients, 2 runs (22 atoms, spin-polarised): 2.2 min (128 k-points) and 3.7 min (500 k-points) on 16 vCPUs (Intel Xeon).", "Together these used 2.2 vCPU-hours."]}}